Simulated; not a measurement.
{"formula": "Sr6ZrO8", "space_group": "Fm-3m", "property": "barrier to an ion's migration", "of": {"ion": "Sr", "charge": 2, "mechanism": "vacancy", "path": "the easiest"}, "method": {"name": "r²SCAN in a supercell, on paths from nudged elastic bands in the learned potential PET-MAD", "program": "The DFT code, with UPET 0.3.1 and ASE 3.30 for the paths", "known_error": "For doubly charged ions in crystals without moments we have compared only four barriers with measurements, which plain r²SCAN missed by 0.1 to 0.3 eV, three of them too low."}, "notes": ["The barrier is the least energy, above the lowest form of one isolated vacancy, at which the hops that were found join into an endless path. The energy to make the vacancy, its binding to other defects, and zero-point motion are left out.", "The supercell has 60 atoms and repeats every 10.1 Å, with the crystal's lattice held. The vacancy is made by removing Sr²⁺, against a uniform background charge, so no polaron goes with it.", "The potential's own figures and the size corrections come from structures that the learned potential PET-MAD relaxed and DFT didn't. The potential was trained on r²SCAN, and has no notion of charge.", "Each energy has its own size correction, for the strain between the defect and its periodic copies, which the potential finds in a cell of 240 atoms. By a sum over point charges, the charge's interaction with its copies makes the barrier too high by about 0.5 eV divided by the static permittivity, which wasn't calculated.", "The search follows a limited number of forms and hops, and can miss a lower path.", "Fixed settings of the search for hops, unless a run says otherwise: BFGS relaxes the defect's forms to 0.015 eV/Å or for 150 steps, whichever comes first. Each hop is first relaxed halfway along, in up to 5 of the roomiest ways past the atoms in between. Only hops that may bear on a barrier, and a few more, get a band, by one of those ways. Another way gets one only if its middle lies below that band's top, so a lower way can be missed. A band starts with 5 to 9 images between its ends, and has springs of 1 eV/Å² and the improved tangent. FIRE moves it to 0.3 eV/Å or for 25 steps, and then, with its top image climbing and looser limits for the others, to 0.04 eV/Å or for 80 steps. A band that passes a resting place is split there. A top image that hasn't settled is then moved on its own, by BFGS. A hop is given up if its ends relax to other places, if over 0.12 eV/Å is left on its top image, or if an atom jumps over 2.2 Å between images. In a larger cell BFGS relaxes each form and saddle to 0.01 eV/Å or for 110 steps, with a saddle kept from moving along its unstable mode, or along its band if none is found. It counts as lost there if its fastest atom's distance to one of its 4 nearest neighbours changes by over 0.3 Å. Any band still running 120 minutes into the search is stopped, and so is any relaxation at 180 minutes.", "Fixed settings of the denser bands in PET-MAD: up to 12 hops that still have no saddle, and may decide the easiest path or the barrier that was asked for, get such bands from two starts, and keep the lower. Those have 7 to 35 images between their ends, whatever number the run has set, and springs of 5 eV/Å². FIRE moves them whole for up to 250 steps, and only then do their top images climb, by BFGS. They are given up 220 minutes into the search, and in this potential the search's other two limits on time are 180 minutes longer than usual.", "Fixed settings of DFT's correction of a hop: it takes up to 10 quasi-Newton steps, which start from the potential's force constants and move no atom over 0.2 Å. They end once the next is predicted to change the energy by under 0.02 eV, or 0.06 after the last that is allowed, and that change is added. A saddle whose first forces reach 0.15 eV/Å (rms) is also tested by a step off it, if any step is left.", "The remaining notes are on the crystal's structure and ground state.", "The gap in r²SCAN is typically 20 to 30% too narrow, by our tests."], "values": {"barrier_eV": 1.04, "path_crosses_the_crystal": "in all three directions", "hops_calculated_in_DFT": [{"between": "two Sr sites", "length_Å": 3.59, "direction": "along ⟨110⟩", "saddle_above_the_lowest_form_eV": 1.04}], "neighbours_of_the_moving_ion": {"at_the_limiting_saddle": "3 O at 2.28 to 2.46 Å, 1 more O at 3.05 Å and 1 Sr at 3.08 Å", "nearest_other_atom_there": "O at 3.51 Å", "nearest_O_there_had_they_not_moved": "1.99 to 2.47 Å", "nearest_O_when_it_is_on_its_lattice_site": "6 at 2.54 to 2.57 Å"}, "size_correction_in_the_barrier_eV": 0.05, "by_the_learned_potential_alone": {"barrier_eV": 0.93, "energies_along_the_limiting_hop_without_size_correction_eV": [0.01, 0.18, 0.66, 0.88, 0.79, 0.88, 0.65, 0.17, 0.0], "limiting_hop_bows_by_Å": 1.0}}, "structure": {"cell": {"a": 10.145}, "sites": [["Sr", "24d", 0, 0.25, 0.25], ["Zr", "4a", 0, 0, 0], ["O", "8c", 0.25, 0.25, 0.25], ["O", "24e", 0.211, 0, 0]], "relaxed_in": "r²SCAN", "starting_structure": "a calculated one from the Alexandria database"}, "ground_state": {"method": "r²SCAN", "program": "dft", "energy_above_hull_meV_per_atom": 19, "magnetic_order": "none"}, "notes_on_the_results": {"notes": ["In the potential, and before any correction for the cell's size, the limiting hop has a resting place on the way, 0.08 eV below the saddle.", "On the potential's vacancy and saddle, r²SCAN found forces of 0.11 eV/Å (rms). Relaxing them in r²SCAN moved atoms by up to 0.04 Å. That took 1 step for the vacancy and 1 step for the saddle.", "Of 3 candidate hops, the potential has a finished band for 1. Those with no finished band include one of 5.07 Å along ⟨100⟩, whose roughly relaxed middle lies at 1.81 eV.", "In the supercell the potential has 0.88 eV for the saddle that limits its own easiest path, and on the same structures, with no atom moved, a second potential, PET-OMat, has 0.98 eV."]}, "run_times": {"this_property": ["The learned potential PET-MAD, relaxations and nudged elastic bands for a vacancy's hops, then single points of the smaller cell in PET-OMat (59 atoms, at least 1 path, minima and saddles relaxed again with 239 atoms): 1.8 min on 16 vCPUs (AMD EPYC).", "The learned potential PET-MAD, finite-difference Hessian to precondition DFT's steps, 2 runs (59 atoms): 44 to 58 s each on 4 vCPUs (AMD EPYC).", "r²SCAN single point, 4 runs (59 atoms, 1 k-point, charged cell): 14 to 21 s each on 4 vCPUs (AMD EPYC), summing to 70 s.", "Together these used 40 vCPU-minutes."]}}